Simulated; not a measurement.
{"formula": "Ca2Fe2O5", "space_group": "Pnma", "property": "the elastic constants, and the bulk, shear and Young's moduli, in a hybrid", "method": {"name": "small strains in a hybrid, starting from the crystal as relaxed in HSEsol", "program": "dft", "run_in": "HSEsol", "as_run": ["The DFT code strained the relaxed crystal in HSEsol. Its stresses aren't corrected for its coarse k-mesh, since r²SCAN may not hold this insulator's state."], "in_general": "The crystal is strained slightly along each independent direction, in the hybrid that relaxed it and its own magnetic order. Each cell's atoms are relaxed on a coarse k-mesh, and r²SCAN's change of stress on a fine one corrects for that, except in a magnetic or correlated insulator, or where a strain nearly closes r²SCAN's gap. The moduli are Hill's means at 0 K. The DFT code relaxes the crystal and each strained cell's atoms, and gives the stresses. Our own scripts combine them and fit the constants."}, "caution": "Some of these results are doubtful; see the notes after them.", "values": {"bulk_modulus_in_GPa": 146, "shear_modulus_in_GPa": 64, "Young's_modulus_in_GPa": 168}, "structure": {"cell": {"a": 5.388, "b": 14.546, "c": 5.539}, "sites": [["Ca", "8d", 0.0261, 0.1081, 0.478], ["Fe", "4a", 0, 0, 0], ["Fe", "4c", 0.0534, 0.25, 0.9354], ["O", "4c", 0.3993, 0.25, 0.8722], ["O", "8d", 0.0286, 0.6405, 0.9244], ["O", "8d", 0.2307, 0.5174, 0.2691]], "relaxed_in": "HSEsol", "starting_structure": "a measured one from the Crystallography Open Database"}, "notes_on_the_results": {"notes": ["The DFT code strained the relaxed crystal in HSEsol. Its stresses aren't corrected for its coarse k-mesh, since r²SCAN may not hold this insulator's state.", "Elastic constants in GPa (atoms relaxed under strains of about 1%, x along a and y in the plane of a and b): C₁₁ = 224, C₁₂ = 99.5, C₁₃ = 102, C₂₂ = 220, C₂₃ = 115, C₃₃ = 242, C₄₄ = 73.2, C₅₅ = 56.4, C₆₆ = 69.7.", "A polycrystal, by Hill's mean: bulk modulus 146 GPa, shear modulus 64.1 GPa, Young's modulus 168 GPa, Poisson's ratio 0.31."]}, "run_times": {"this_calculation": ["HSEsol relaxation in a fixed cell for the elastic constants, 7 runs (36 atoms, 12 k-points, spin-polarised): from 17 min (6 steps) to 42 min (5 steps) on 16 vCPUs, summing to 2.8 h."]}}